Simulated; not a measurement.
{"material": "Fd-3m HfMo₂(111) on P6₃/mmc Ta₂GaC(0001)", "family": "joints between two conductors", "design": {"substrate": "Ta2GaC", "film": "HfMo2", "fit": 1}, "method": "One abrupt interface between two stoichiometric slabs in vacuum, at 0 K, with the film strained to the substrate. Indices are on the axes of each space group's standard setting. Each crystal was relaxed beforehand in r²SCAN+rVV10 in VASP. The learned potential PET-MAD ranked its faces and endings, and with D3 chose the arrangement, and but for magnetic metals and some other magnets set the film's thinning and inner displacements and each slab's far face, which DFT holds as they are. r²SCAN+rVV10 in our DFT code (PAW, 480 eV, dipole correction) relaxed up to 6 Å on each side of the interface, and the same atoms of each slab alone, for up to three pairs of endings. The values are those of the pair with the highest work of separation less the cost of its two cuts, which is the potential's less what the bare slabs gain in DFT.", "check_against_measurements": {"summary": "The works were compared with published values for 30 pairs. The 6 pairs of solid elements, whose values rest on estimated surface energies, were 0.27 J/m² off (root mean square), but the 24 of a metal on a carbide, nitride or boride, mostly measured as liquid drops and then raised by 28% (the median by which the solid metals' calculated surface energies exceed their liquids' measured surface tensions), were 1.3 J/m² too high on average, and their differences hardly beat predicting none (1.15 against 1.26 J/m²). The work functions of 41 faces, nearly all of elements, were 0.31 eV off, and 0.11 eV too low on average. Works between other compounds, and the distance, are unchecked. About a fifth of the library was added after this comparison: most of its magnets, ordered alloys and semimetals, every crystal of over 24 atoms, and those with Pr, Nd or a noble gas.", "properties": {"work of separation": {"bar": "missed, with an error in a change of 1.18 J/m², against a bar of 0.45 and 1.44 for predicting no change", "least_change_taken_as_resolved": "1.45 J/m²"}, "contact potential": {"bar": "missed, with an error in a change of 0.41 eV, against a bar of 0.30 and 0.82 for predicting no change", "least_change_taken_as_resolved": "0.45 eV"}}}, "warnings": ["Nothing tests how far the two crystals would react in time, or whether this interface could be grown. Other faces, endings or oxygen contents can give very different values."], "substrate": {"formula": "Ta2GaC", "space_group": "P6_3/mmc", "lattice_lengths_A": [3.097, 3.097, 13.534], "face": "(0001)", "cells_in_the_ending": 1, "outer_planes_before_relaxing": "Ta, C at 1.2 Å, Ta at 2.5 Å", "on_the_relaxed_bare_face": "each element's outermost atom lies at a depth of 0.0 Å for Ta, 1.2 Å for C and 4.6 Å for Ga", "bare_work_function_eV": 5.08}, "film": {"formula": "HfMo2", "space_group": "Fd-3m", "lattice_lengths_A": [7.535, 7.535, 7.535], "face": "(111)", "cells_in_the_ending": 1, "outer_planes_before_relaxing": "Mo₃, Hf at 1.6 Å, Mo at 2.2 Å, Hf at 2.7 Å", "on_the_relaxed_bare_face": "each element's outermost atom lies at a depth of 0.0 Å for Mo and 1.5 Å for Hf", "note": "The lattice lengths are the unstrained crystal's, and the bare levels the strained film's.", "bare_work_function_eV": 4.74}, "fit": "1 cell of HfMo₂(111) on 3 of Ta₂GaC(0001), with [1-10] along [1-100], in 24.9 Å² and 42 atoms; the film is strained by +0.7% and +0.7% in the plane and −0.7% along its normal", "values": {"work_of_separation_J_per_m2": 6.24, "shortest_distance_across_A": 2.8, "contact_potential_eV": -0.34}, "standard_errors": {}, "definitions": {"work_of_separation_J_per_m2": "The energy to part the interface into two relaxed slabs, with the film still strained.", "shortest_distance_across_A": "The shortest distance between an atom of the substrate and one of the film.", "contact_potential_eV": "The film's work function less the substrate's, on the bare faces that join."}, "search": ["the learned potential PET-MAD, with D3's dispersion, relaxed 48 placings of 6 pairs of endings, and has a work of separation of 6.50 J/m² for this one", "Ta₂GaC ends, before relaxing and in one cell of its face, in Ta, C at 1.2 Å, Ta at 2.5 Å", "HfMo₂ ends, before relaxing and in one cell of its face, in Mo₃, Hf at 1.6 Å, Mo at 2.2 Å, Hf at 2.7 Å"], "other_endings": ["in the same DFT with HfMo₂ ending in Hf, Mo at 0.5 Å, Hf at 1.1 Å, Mo₃ at 2.7 Å, which ranks 1.08 J/m² behind: contact potential −1.43 eV and work of separation 5.19 J/m², with a bare work function of 3.66 eV for HfMo₂ and Mo–Ta nearest across (its joined cell's furthest atom, of Hf, moved 0.35 Å)"], "bonding": "shortest distance across 2.80 Å (Mo–Ta, the film's atom first); contacts within 1.17 times their covalent radii and 0.7 Å of both atoms' shortest: Mo–Ta 48.2 per nm² at 2.80–3.40 Å, Hf–Ta 4.0 per nm² at 3.61 Å", "structure": {"cell_A": [[0.0, 5.363, 0.0], [-4.645, -2.682, 0.0], [0.0, 0.0, 38.4]], "symbols": "Ga Ta C Ta Ga Ta C Ta Ga Ta C Ta Ga Ta C Ta Ga Ta C Ta Ga Ta C Ta Hf Mo Hf Mo Mo Mo Hf Mo Hf Mo Mo Mo Hf Mo Hf Mo Mo Mo", "substrate_atoms": 24, "positions_from_the_learned_potential_A": [[-3.09, 1.79, 6.84], [-1.55, 0.9, 8.97], [-3.09, 0.0, 10.2], [-3.1, 1.79, 11.46], [-1.55, 0.89, 13.61], [-3.09, 1.81, 15.76], [-3.09, -0.04, 17.0], [-1.55, 0.9, 18.18], [-4.64, -0.89, 6.84], [-3.1, -1.78, 8.97], [-4.64, -2.68, 10.2], [-4.64, -0.89, 11.46], [-3.1, -1.79, 13.61], [-4.63, -0.9, 15.76], [-4.6, -2.65, 17.0], [-3.1, -1.79, 18.52], [-1.55, 4.47, 6.84], [-4.64, 0.9, 8.97], [-1.55, 2.68, 10.2], [-1.55, -0.89, 11.46], [0.0, 3.58, 13.61], [-1.57, -0.89, 15.76], [-1.59, 2.71, 17.0], [-4.64, 0.9, 18.15], [-3.09, -1.78, 31.56], [-1.53, 0.9, 31.15], [-4.63, 0.9, 30.64], [-2.31, 2.24, 29.05], [-4.63, -1.78, 29.06], [-2.31, -0.44, 29.05], [-4.64, 0.9, 27.44], [-3.09, -1.78, 26.92], [-1.54, 0.9, 26.38], [-3.86, -0.45, 24.76], [-1.54, 3.57, 24.76], [-3.86, 2.24, 24.76], [-1.54, 0.89, 23.15], [-4.64, 0.89, 22.61], [-3.09, -1.78, 22.06], [-0.8, -0.44, 20.51], [-3.07, 0.92, 20.51], [-0.76, 2.21, 20.51]], "relaxed_positions_A": [[-3.09, 1.79, 6.84], [-1.55, 0.9, 8.97], [-3.09, 0.0, 10.2], [-3.1, 1.79, 11.46], [-1.55, 0.89, 13.61], [-3.09, 1.8, 15.77], [-3.09, -0.03, 17.01], [-1.55, 0.89, 18.19], [-4.64, -0.89, 6.84], [-3.1, -1.78, 8.97], [-4.64, -2.68, 10.2], [-4.64, -0.89, 11.46], [-3.1, -1.79, 13.61], [-4.63, -0.9, 15.77], [-4.61, -2.66, 17.01], [-3.09, -1.78, 18.48], [-1.55, 4.47, 6.84], [-4.64, 0.9, 8.97], [-1.55, 2.68, 10.2], [-1.55, -0.89, 11.46], [0.0, 3.58, 13.61], [-1.56, -0.9, 15.76], [-1.58, 2.7, 17.01], [-4.64, 0.89, 18.17], [-3.08, -1.78, 31.64], [-1.53, 0.9, 31.22], [-4.63, 0.9, 30.72], [-2.31, 2.24, 29.13], [-4.63, -1.78, 29.13], [-2.31, -0.44, 29.13], [-4.63, 0.9, 27.51], [-3.09, -1.78, 27.0], [-1.54, 0.9, 26.45], [-3.86, -0.45, 24.83], [-1.54, 3.58, 24.83], [-3.86, 2.24, 24.84], [-1.54, 0.89, 23.21], [-4.64, 0.89, 22.69], [-3.09, -1.79, 22.1], [-0.79, -0.44, 20.55], [-3.08, 0.91, 20.55], [-0.76, 2.21, 20.54]], "largest_force_eV_per_A": 0.013}, "run_times": ["structure search with the learned potential PET-MAD and D3 (42 atoms): 88 s on 16 vCPUs (Intel Xeon).", "r²SCAN+rVV10 relaxation of a slab in our DFT code, 5 runs (18 to 42 atoms): 60 to 114 s each on 16 vCPUs (Intel Xeon).", "r²SCAN+rVV10 single point of a slab in our DFT code, 5 runs (18 to 42 atoms): 30 to 138 s each on 16 vCPUs (Intel Xeon)."]}